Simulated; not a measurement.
{"formula": "CaEu2NbO6", "space_group": "P2_1/c", "property": "magnetic ground state among collinear orders", "method": {"name": "r²SCAN", "program": "dft", "known_error": "On compounds whose moments are Eu's in our tests, it told rightly whether a magnet has a net moment or is an antiferromagnet in 40 of 65, gave a net moment to 25 of the 51 antiferromagnets, and gave moments to all 6 that have no magnetic order. Its competing phases and elements may have used any of our builds. Put on one zero, their energies agreed within 0.13 meV per atom in nine of ten, but about one magnetic run in fifty ended in another state."}, "notes": ["The moments are spins alone, and a site's is that within a sphere whose radius is about 0.4 of its atom's shortest bond.", "r²SCAN can make the volume of a compound of divalent Eu 5% too small. It also binds trivalent Eu too weakly, by about 0.6 eV for each Eu atom beyond its usual error, in our test against measurement.", "r²SCAN can choose the wrong magnetic order in a metal."], "caution": "Some of these results are doubtful; see the notes after them.", "structure": {"cell": {"a": 5.656, "b": 5.922, "c": 9.89, "beta": 124.55}, "sites": [["Ca", "2a", 0, 0, 0], ["Eu", "4e", 0.2316, 0.0566, 0.7455], ["Nb", "2d", 0.5, 0, 0.5], ["O", "4e", 0.1607, 0.1777, 0.4487], ["O", "4e", 0.26, 0.7183, 0.4327], ["O", "4e", 0.3836, 0.0504, 0.2697]], "relaxed_in": "r²SCAN", "starting_structure": "a guess, made by putting other elements into another crystal's structure, and relaxing or resizing it with learned potentials"}, "values": {"magnetic_order": "antiferromagnetic", "kind_of_order_is_decided_in_this_method": false, "net_moment_μB_per_formula_unit": 0.0, "site_moments_μB": {"Eu": [6.32, -6.32]}, "list_of_orders": [{"order": "the ground state's order (spins opposed in none of the Eu–Eu pairs at 3.97 Å, all at 4.06 Å, all at 4.21 Å, none at 4.23 Å, all at 5.45 Å and all at 5.47 Å)", "energy_meV_per_magnetic_atom": -2.6}, {"order": "parallel spins", "energy_meV_per_magnetic_atom": 0}, {"order": "spins opposed in half of the Eu–Eu pairs at 3.97 Å, all at 4.06 Å, none at 4.21 Å, half at 4.23 Å, half at 5.45 Å and half at 5.47 Å", "energy_meV_per_magnetic_atom": 0.5}, {"order": "spins opposed in all of the Eu–Eu pairs at 3.97 Å, none at 4.06 Å, all at 4.21 Å, none at 4.23 Å, all at 5.45 Å and none at 5.47 Å", "energy_meV_per_magnetic_atom": 1.2}]}, "ground_state": {"method": "r²SCAN", "program": "dft", "energy_above_hull_meV_per_atom": 0}, "notes_on_the_results": {"notes": ["By their coarse meshes of k-points, the list's energies can be several meV off.", "Its Eu has a moment of about 6 μB, which marks it as trivalent, or nearly so. The real trivalent ion has no moment in its ground state, since its orbital moment, which is left out here, cancels its spin. r²SCAN also puts its one empty majority-spin 4f level at or just above the Fermi level, which closes any real gap or makes it far too narrow.", "The magnetic order is undecided, since the lowest states are too close to rank with confidence. One of them has a net moment of 6.5 μB per formula unit, and the values are for another. Spins are parallel out to 3.99 Å, and opposed in all of the Eu–Eu pairs at 4.06 Å and in 1/3 at 4.21 Å. The spins form alternating (001) layers, 4.1 Å apart. The pairs that O bridges at over 140° are Eu–O–Eu at 5.45 Å (156°) and 5.47 Å (152°), all opposed.", "This is the lowest state found from 13 collinear starts. The list's distances and energies, per Eu, are from rougher runs with fewer k-points, on the structure relaxed from parallel spins. With the two compared states relaxed and with the full k-points, this state lies 4.2 meV per Eu below parallel spins. The list leaves out further states, from +1.2 up.", "r²SCAN puts europium's filled 4f states too high, which often closes a gap. In that functional the crystal's electrons nearly fill whole bands, so the real one may well be a semiconductor."]}}